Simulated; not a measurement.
{"formula": "Pd2Pt3Cu", "space_group": "P-3m1", "property": "magnetic moments under pressure", "method": {"name": "r²SCAN, from cells of slightly less and more volume with the shape and atoms relaxed, at 0 K", "program": "dft", "known_error": "In our tests of r²SCAN on three strongly magnetic metals, the net moment's fall with pressure was within 12% of the measured one in two of them, but three times too small in YFe₂, and in 29 crystals whose d ln m/d ln V was 1 or more, another meta-GGA found no magnetic order in half, and typically differed by a factor of two in the rest."}, "notes": ["The values leave out spin–orbit coupling."], "caution": "The crystal's structure or ground state is in some doubt; see the notes after the results.", "values": {"log_moment_slope_with_log_volume": null, "hydrostatic_bulk_modulus_GPa": 215}, "structure": {"cell": {"a": 2.742, "c": 13.458}, "sites": [["Pd", "2d", "1/3", "2/3", 0.1713], ["Pt", "1a", 0, 0, 0], ["Pt", "2d", "1/3", "2/3", 0.6557], ["Cu", "1b", 0, 0, 0.5]], "relaxed_in": "r²SCAN", "starting_structure": "a calculated one from the Open Quantum Materials Database"}, "ground_state": {"method": "r²SCAN", "program": "dft", "energy_above_hull_meV_per_atom": 13, "magnetic_order": "ferromagnetic", "kind_of_order_is_decided_in_this_method": false}, "notes_on_the_results": {"notes": ["With 2% less and more volume (steps of 0.02 in ln V), and the shape and atoms relaxed, in the same magnetic order, the pressure changes by +4.45 and −4.14 GPa, which is a bulk modulus of 215 GPa. Each 1% of volume changes a by 0.30% and c by 0.40%.", "The moments are lost when squeezed, so no slope is given. From the squeezed cell to the stretched one, the integral of the spin density's size is 0.000, 0.201 and 0.239 μB per atom.", "The remaining notes are on the crystal's structure and ground state.", "The magnetic order is undecided, since the lowest states are too close to rank with confidence. DFT often gives a metal weak moments that the real one lacks, so this one's may not be real.", "The moments vanish in a run with spin–orbit coupling, so the magnetic order that is given may exist only without it."]}, "run_times": {"this_property": ["r²SCAN relaxation in a fixed cell, 9 runs (6 atoms, 972 k-points, spin-polarised): from 11 s (1 step) to 36 s (3 steps) on 16 vCPUs (AMD EPYC), summing to 3.0 min."]}}